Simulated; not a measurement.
{"formula": "BaAuF6", "space_group": "P-1", "property": "magnetic ground state among collinear orders", "method": {"name": "r²SCAN", "program": "dft", "known_error": "On insulators without a U in our tests, it told rightly whether a magnet has a net moment or is an antiferromagnet in 124 of 135, missed measured ordered moments by 0.4 μB on average, and gave an order to 9 of 22 that really have none. Its competing phases and elements may have used any of our builds. Put on one zero, their energies agreed within 0.13 meV per atom in nine of ten, but about one magnetic run in fifty ended in another state."}, "notes": ["The moments are spins alone, and a site's is that within a sphere whose radius is about 0.4 of its atom's shortest bond.", "A label such as F3 counts that element's sites, in the structure's order.", "The values with spin–orbit coupling rest on a further run, with no atom moved and the spins started along c. All the others leave it out."], "caution": "Some of these results are doubtful; see the notes after them.", "values": {"magnetic_order": "antiferromagnetic", "kind_of_order_is_decided_in_this_method": true, "net_moment_μB_per_formula_unit": 0.0, "site_moments_μB": {"Au": [0.4, -0.4], "F3": [0.21, -0.21]}, "with_spin_orbit": {"sizes_of_spin_moments_μB": {"Au": 0.39, "F": {"from": 0.02, "to": 0.2}}}, "without_it_on_the_same_k_points": {"sizes_of_spin_moments_μB": {"Au": 0.4, "F": {"from": 0.02, "to": 0.21}}}, "list_of_orders_from_another_structure_or_filling": [{"order": "the ground state's order (spins opposed in none of the Au–Au pairs at 4.68 Å, none at 5.04 Å and all at 5.12 Å)", "energy_meV_per_magnetic_atom": -4.9}, {"order": "spins opposed in none of the Au–Au pairs at 4.68 Å, all at 5.04 Å and none at 5.12 Å", "energy_meV_per_magnetic_atom": -4.9}, {"order": "spins opposed in all of the Au–Au pairs at 4.68 Å, all at 5.04 Å and none at 5.12 Å", "energy_meV_per_magnetic_atom": -4.4}, {"order": "spins opposed in all of the Au–Au pairs at 4.68 Å, none at 5.04 Å and all at 5.12 Å", "energy_meV_per_magnetic_atom": -4.4}, {"order": "parallel spins", "energy_meV_per_magnetic_atom": 0}]}, "structure": {"cell": {"a": 4.681, "b": 5.037, "c": 5.121, "alpha": 95.88, "beta": 98.38, "gamma": 98.03}, "sites": [["Ba", "1a", 0, 0, 0], ["Au", "1h", 0.5, 0.5, 0.5], ["F", "2i", 0.1543, 0.56, 0.2688], ["F", "2i", 0.269, 0.1654, 0.5564], ["F", "2i", 0.4367, 0.7462, 0.851]], "relaxed_in": "r²SCAN", "starting_structure": "a calculated one from the Alexandria database"}, "ground_state": {"method": "r²SCAN", "program": "dft", "energy_above_hull_meV_per_atom": 22}, "notes_on_the_results": {"notes": ["By their coarse meshes of k-points, the list's energies can be several meV off.", "The runs in the list of orders had another structure, spin state or filling of the orbitals than the ground state, so their energies don't measure the coupling of its spins.", "The crystal's relaxation began in space group R-3 with 8 atoms in the primitive cell, and didn't keep that symmetry.", "Spins are parallel out to 5.04 Å, and opposed in all of the Au–Au pairs at 5.12 Å and in none at 6.38 Å. The spins form alternating (001) layers, 5.0 Å apart.", "This is the lowest state found from 14 collinear starts. The list's distances and energies, per Au, are from rougher runs with fewer k-points, on one structure close to the final one. With the two compared states relaxed and with the full k-points, this state lies 4.9 meV per Au below parallel spins. The list leaves out further states, from +0.1 up.", "The starting structure's symmetry leaves electrons in a partly filled degenerate level, so strains that split it were tried too, and led to this state.", "Parallel spins gain 839 meV per Au on leaving the crystal's symmetry, under which the electrons share a degenerate level's orbitals equally. That comes from filling some of those orbitals rather than others, together with the distortion, and mostly from the filling if the atoms hardly move. The comparison of the orders allows for it.", "Without a U, the gap in r²SCAN of a compound with moments on an open d shell can be several times too narrow."]}}